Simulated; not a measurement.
{"formula": "YOF", "space_group": "P4/nmm", "property": "Raman spectrum", "method": {"name": "harmonic modes at Γ, from force constants, Born charges and Raman tensors by perturbation theory in r²SCAN, with Placzek's formula for a powder's areas at 532 nm and 300 K, off resonance", "program": "The DFT code, with our own scripts for the modes, their symmetries and their areas", "known_error": "In our tests on 40 insulators, half of 110 measured Raman lines were met within 1.4%, and nine in ten within 7%; the line of largest area was the one that is measured strongest in 8 of 10 crystals (whose spectra we took from memory), and no efficiency was set against a measured one."}, "notes": ["Strongest means of largest area. Widths aren't calculated, and a narrow line may stand taller.", "Only a few kinds of bond are examined in naming a mode's motion, so it may also stretch others.", "The remaining notes are on the crystal's structure and ground state.", "A real form can lie above another if it is made at high pressure or temperature. DFT can also misrank two forms, as r²SCAN puts rutile above anatase, and hcp Co above bcc.", "The gap in r²SCAN is typically 20 to 30% too narrow, by our tests."], "structure": {"origin_choice": 2, "cell": {"a": 3.833, "c": 5.45}, "sites": [["Y", "2c", 0.25, 0.25, 0.2113], ["O", "2a", 0.75, 0.25, 0], ["F", "2b", 0.75, 0.25, 0.5]], "relaxed_in": "r²SCAN", "starting_structure": "a calculated one from the Materials Project"}, "values": {"lines_allowed_by_symmetry": 6, "strongest_line_cm-1": 160, "strongest_line_percent_of_area": 40, "strongest_line_efficiency_1e-9_per_cm_per_sr": 80, "total_efficiency_1e-9_per_cm_per_sr": 200, "lines": [{"frequency_cm-1": 160, "symmetry": "B1g", "area_percent_of_strongest": 100, "kinetic_energy_and_motion": "F 69%, O 31%"}, {"frequency_cm-1": 162, "symmetry": "Eg", "area_percent_of_strongest": 14, "kinetic_energy_and_motion": "Y 99%"}, {"frequency_cm-1": 291, "symmetry": "A1g", "area_percent_of_strongest": 36, "kinetic_energy_and_motion": "Y 100%"}, {"frequency_cm-1": 306, "symmetry": "Eg", "area_percent_of_strongest": 4, "kinetic_energy_and_motion": "F 100%"}, {"frequency_cm-1": 423, "symmetry": "B1g", "area_percent_of_strongest": 44, "kinetic_energy_and_motion": "O 69%, F 31%"}, {"frequency_cm-1": 539, "symmetry": "Eg", "area_percent_of_strongest": 49, "kinetic_energy_and_motion": "O 99%; stretches Y–O"}], "optical_modes_by_where_symmetry_allows_them": {"Raman": "A1g + 2B1g + 3Eg", "infrared": "2A2u + 2Eu"}, "mean_electronic_permittivity": 3.21}, "ground_state": {"method": "r²SCAN", "program": "dft", "energy_above_hull_meV_per_atom": 17, "magnetic_order": "none"}, "notes_on_the_results": {"notes": ["In the vibration at 160 cm⁻¹, with the largest move of an atom taken as 0.1 Å, the first-order changes of length include −0.04 to +0.04 Å for Y–O (2.24 Å long) and −0.06 to +0.06 Å for Y–F (2.48 Å long).", "A separate calculation of its harmonic spectrum, by frozen waves, found no imaginary mode at its own wavevectors.", "The remaining notes are on the crystal's structure and ground state.", "The crystal lies 17 meV per atom above another structure of this formula, a measured one (COD 2106385) in space group R-3m."]}, "run_times": {"this_property": ["r²SCAN DFPT Γ-point phonons, permittivity and Born charges with their ground state (6 atoms, 108 k-points, further k-points of its own for the field's response): 17 s on 4 vCPUs (AMD EPYC).", "r²SCAN DFPT Raman tensors and χ⁽²⁾ with their ground state (6 atoms, 48 k-points, 144-point k-mesh for the density and further k-points of its own for the field's response): 9 s on 16 vCPUs (AMD EPYC).", "Together these used 3.5 vCPU-minutes."]}}